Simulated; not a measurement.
{"formula": "Rh5PtGa4", "space_group": "P4/mmm", "property": "relaxed structure and formation energy", "method": {"name": "r²SCAN", "program": "dft", "known_error": "On alloys and other crystals with few anions or none in our tests, it missed measured formation enthalpies by 0.05 eV per atom and volumes by 1.5% on average. Its competing phases and elements may have used any of our builds. Put on one zero, their energies agreed within 0.13 meV per atom in nine of ten, but about one magnetic run in fifty ended in another state."}, "notes": ["A learned potential took the relaxation's first steps, and DFT finished it. No distortion of lower symmetry was looked for, except any that an order of spins or orbitals brings, so the crystal may be unstable against one.", "The values with spin–orbit coupling rest on a further run, with no atom moved and the spins started along c. All the others leave it out.", "The hull is built from a list of measured and predicted phases of these elements, in the same method. Most of those were relaxed by a learned potential and then loosely by DFT, which in a few left the potential's cell as it was.", "In our tests the cohesive energies of 22 transition metals missed by 0.4 eV per atom on average, and a compound carries its elements' errors in proportion.", "The states at the Fermi level are averaged over about 0.1 eV.", "A label such as Rh1 counts that element's sites, in the structure's order.", "The formation energy is relative to fcc Rh, fcc Pt and α-Ga.", "Our list of phases has no other structure of this formula, so none was compared."], "caution": "Some of these results are doubtful; see the notes after them.", "values": {"formation_energy_eV_per_atom": -0.572, "energy_above_hull_meV_per_atom": 29, "cohesive_energy_eV_per_atom": 5.0, "band_gap_eV": 0.0, "states_at_fermi_level_per_eV_per_atom": 0.59, "unenhanced_sommerfeld_coefficient_mJ_per_K2_per_mol_of_atoms": 1.39, "density_g_per_cm3": 11.91, "volume_Å3_per_atom": 13.78, "magnetic_order": "ferromagnetic", "kind_of_order_is_decided_in_this_method": false, "net_moment_μB_per_formula_unit": 0.6, "formation_energy_with_spin_orbit_eV_per_atom": -0.571, "band_gap_with_spin_orbit_eV": 0.0, "states_at_fermi_level_with_spin_orbit_per_eV_per_atom": 0.64, "dimensions_of_bonding": 3, "is_polar": false, "nearest_neighbours_Å": {"Rh–Ga": 2.51, "Rh–Pt": 2.81}, "neighbours": {"Rh1": "8 Ga at 2.59 Å and 6 Rh (4 at 2.96 and 2 at 3.00 Å)", "Rh2": "8 Ga (4 at 2.56 and 4 at 2.64 Å) and 6 Rh (4 at 2.96, 1 at 2.99 and 1 at 3.00 Å)", "Rh3": "4 Ga at 2.51 Å, 4 Pt at 2.81 Å and 5 Rh (4 at 2.96 and 1 at 2.99 Å)", "Pt": "8 Rh at 2.81 Å and 4 Pt at 2.96 Å", "Ga1": "8 Rh (4 at 2.56 and 4 at 2.59 Å) and 4 Ga at 2.96 Å", "Ga2": "8 Rh (4 at 2.51 and 4 at 2.64 Å) and 4 Ga at 2.96 Å"}, "shortest_distances_of_other_pairs_Å": {"Pt–Ga": 3.25}, "lowest_mixture_of_other_formulas": [{"formula": "Rh3PtGa2", "space_group": "Pmc2_1", "share_of_atoms": 0.6, "formation_energy_eV_per_atom": -0.518, "structure_is_from": "Alexandria"}, {"formula": "RhGa", "space_group": "Pm-3m", "share_of_atoms": 0.4, "formation_energy_eV_per_atom": -0.727, "structure_is_from": "the Materials Project"}], "energy_above_that_mixture_meV_per_atom": 29}, "structure": {"cell": {"a": 2.961, "c": 15.717}, "sites": [["Rh", "1a", 0, 0, 0], ["Rh", "2g", 0, 0, 0.191], ["Rh", "2g", 0, 0, 0.3811], ["Pt", "1d", 0.5, 0.5, 0.5], ["Ga", "2h", 0.5, 0.5, 0.0974], ["Ga", "2h", 0.5, 0.5, 0.2933]], "relaxed_in": "r²SCAN", "before_relaxation": {"source": "a calculated one from the Alexandria database", "space_group": "P4/mmm", "cell": {"a": 2.996, "c": 15.845}, "sites": [["Rh", "1a", 0, 0, 0], ["Rh", "2g", 0, 0, 0.1917], ["Rh", "2g", 0, 0, 0.3824], ["Pt", "1d", 0.5, 0.5, 0.5], ["Ga", "2h", 0.5, 0.5, 0.0977], ["Ga", "2h", 0.5, 0.5, 0.2941]]}}, "notes_on_the_results": {"notes": ["The magnetic order is undecided, since the lowest states are too close to rank with confidence. DFT often gives a metal weak moments that the real one lacks, so this one's may not be real.", "Spin–orbit coupling takes its largest spin moment from 0.21 to 0.03 μB."]}, "run_times": {"relaxation_and_ground_state": ["The learned potential PET-MAD, first guess at the structure, which DFT may not use (10 atoms): 13 s on 4 vCPUs (AMD EPYC).", "r²SCAN single point, 6 runs (10 atoms): from 10 s (288 k-points, light settings) to 29 s (288 k-points, spin-polarised, light settings) on 4 vCPUs (AMD EPYC), summing to 1.9 min.", "r²SCAN single point, 12 runs (spin-polarised): from 13 s to 90 s (both of those: 20 atoms, 144 k-points, light settings) on 16 vCPUs (AMD EPYC), summing to 9.0 min.", "r²SCAN relaxation, 3 runs (10 atoms, 324 k-points, 4 steps): from 9 s to 15 s (spin-polarised) on 16 vCPUs (AMD EPYC), summing to 38 s.", "r²SCAN single point with band energies (10 atoms, 676 k-points, bands at 169 k-points, spin-polarised): 20 s on 16 vCPUs (AMD EPYC).", "r²SCAN single point with density of states (10 atoms, 162 k-points, 1,296-point k-mesh for the density of states, spin-polarised): 15 s on 16 vCPUs (AMD EPYC).", "r²SCAN+SOC single point with density of states, 2 runs (10 atoms, 162 k-points, 1,296-point k-mesh for the density of states): 42 to 52 s each on 16 vCPUs (AMD EPYC).", "r²SCAN+SOC single point with density of states (10 atoms, 162 k-points, 1,296-point k-mesh for the density of states): 9.5 min on 16 vCPUs (AMD EPYC).", "Together these used 5.8 vCPU-hours."]}}